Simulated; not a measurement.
{"formula": "K2CuFeCl6", "space_group": "Fm-3m", "property": "band gap", "method": {"name": "HSE06, without phonons or spin–orbit coupling", "program": "dft", "known_error": "In our tests on 44 magnetic insulators of 3d metals, HSE06 missed the measured gap, mostly an edge of absorption, by 0.7 eV on average, and was usually too wide."}, "notes": ["Whether the gap is direct is judged in the zone of the magnetic cell, which is twice as large as the crystal's primitive cell and folds its bands.", "The remaining notes are on the crystal's structure and ground state.", "r²SCAN binds monovalent Cu in halides too weakly against divalent Cu and the metal, by 0.3 to 0.5 eV for each Cu atom in our tests against measurement. So it makes the real CuCl, CuBr and CuI unstable, and halides with less Cu too stable.", "r²SCAN+U can choose the wrong magnetic order, or give one to a crystal that really has none."], "caution": "The crystal's structure or ground state is in some doubt; see the notes after the results.", "structure": {"cell": {"a": 9.775}, "sites": [["K", "8c", 0.25, 0.25, 0.25], ["Cu", "4a", 0, 0, 0], ["Fe", "4b", 0.5, 0.5, 0.5], ["Cl", "24e", 0.2525, 0, 0]], "relaxed_in": "r²SCAN+U (U = 2.5 eV on Fe)", "starting_structure": "a calculated one from the Open Quantum Materials Database"}, "values": {"band_gap_eV": 1.61, "gap_type": "indirect", "least_direct_gap_eV": 1.68, "sizes_of_the_largest_moments_within_atomic_spheres_μB": {"Fe": 4.04}}, "ground_state": {"method": "r²SCAN+U", "program": "dft", "energy_above_hull_meV_per_atom": 45, "band_gap_eV": 0.6, "magnetic_order": "antiferromagnetic"}, "notes_on_the_results": {"notes": ["The remaining notes are on the crystal's structure and ground state.", "Another structure of this formula, one from our own calculations in space group P4/mnc, lies 27 meV per atom below the crystal.", "In its magnetic order, a distortion strains the crystal by up to 1.5% and shifts atoms by up to 0.05 Å, which is averaged out in the structure that is given."]}, "run_times": {"this_property": ["HSE06 single point with band energies (20 atoms, 3×3×3 k-mesh, bands at 5 k-points, spin-polarised): 52 s on 16 vCPUs (Intel Xeon)."]}}